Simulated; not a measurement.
{"formula": "CuIn2AsSe2", "space_group": "I-4m2", "property": "surface energy and work function", "of": {"face": "(1 0 3)", "terminations": ["Se, with As at 0.14 Å, Se at 0.27 Å and CuIn2 at 0.99 Å beneath it as cut", "CuIn2, with Se at 0.71 Å beneath it as cut"]}, "method": {"name": "r²SCAN+rVV10 on a slab", "program": "dft", "known_error": "In our r²SCAN tests, work functions were 0.2 eV too low on average and up to 0.7 (37 faces of 16 crystals), and five elements' mean surface energies within 21% of measurement; compounds' are untested."}, "notes": ["The surface stress is rough: in our test on one face of a metal, it went from 0.8 to 1.9 N/m with the mesh and the thickness.", "The cut breaks 2.2 Cu–Se (2.42 Å), 2.2 In–As (2.61 Å) and 2.2 In–Se (2.63 Å) bonds per nm², for the two new faces together.", "The slab's two sides differ, so its energy and stress are their means, and any pair of numbers is in the order of the terminations.", "The slab is bare and stoichiometric. A learned potential (PET-OMat) chose its cut and starting positions, from which r²SCAN+rVV10 relaxed it, with its middle held. A reconstruction may have been missed, and no other thickness was tried.", "The remaining notes are on the crystal's structure and ground state.", "r²SCAN+rVV10 puts Cu's and Ag's filled d levels too high, so such a compound's gap is typically 0.6 to 1.1 eV too narrow, and can close."], "values": {"mean_surface_energy_J_per_m2": 0.83, "work_function_eV": [6.16, 4.39], "mean_tensile_surface_stress_averaged_over_directions_N_per_m": 0.8, "outer_atoms_move_out_from_slab_middle_A": [{"Se": -0.13}, {"In": {"least": -0.67, "greatest": 0.79}, "Cu": -0.82}]}, "structure": {"cell": {"a": 4.189, "c": 17.451}, "sites": [["Cu", "2a", 0, 0, 0], ["In", "4e", 0, 0, 0.3391], ["As", "2c", 0, 0.5, 0.25], ["Se", "4f", 0, 0.5, 0.57]], "relaxed_in": "r²SCAN+rVV10", "starting_structure": "a calculated one from the Materials Project", "slab": {"atoms": 30, "thickness_A": 17.0, "surface_cell": {"a": 4.19, "b": 10.95, "gamma": 101.0}}}, "ground_state": {"method": "r²SCAN+rVV10", "program": "dft", "energy_above_hull_meV_per_atom": 9, "magnetic_order": "none"}, "notes_on_the_results": {"notes": ["Another cut of this face gives 0.85 J/m², as the mean of its two sides."]}, "run_times": {"this_property": ["The learned potential PET-OMat, first guess at the structure, which DFT may not use (6 atoms): 13 s on 4 vCPUs (AMD EPYC).", "The learned potential PET-OMat, screening and relaxations of candidate slabs, 3 runs (at most 112 atoms): from 2.0 min (1 face) to 3.7 min (13 faces) on 16 vCPUs (AMD EPYC), summing to 8.0 min.", "r²SCAN+rVV10 relaxation in a fixed cell (24 atoms, 49 k-points, cell with vacuum, 4 steps): 32 s on 16 vCPUs (AMD EPYC).", "r²SCAN+rVV10 single point, 2 runs: 80 s (24 atoms, 100 k-points, cell with vacuum) and 2.0 min (12 atoms, 800 k-points) on 4 vCPUs (AMD EPYC 9R45).", "r²SCAN+rVV10 single point with band energies (24 atoms, 100 k-points, bands at 17 k-points, cell with vacuum): 1.8 min on 4 vCPUs (Intel Xeon 6975P-C).", "r²SCAN+rVV10 relaxation in a fixed cell, 4 runs (cell with vacuum): from 1.7 min (24 atoms, 36 k-points, 5 steps) to 15 min (60 atoms, 20 k-points, 10 steps) on 16 vCPUs (Intel Xeon), summing to 21 min.", "r²SCAN+rVV10 single point, 5 runs: from 1.7 min (12 atoms, 700 k-points) to 6.7 min (60 atoms, 35 k-points, cell with vacuum) on 16 vCPUs (Intel Xeon), summing to 15 min.", "r²SCAN+rVV10 single point, 2 runs (6 atoms): 5.2 min (1,300 k-points) and 5.5 min (1,248 k-points) on 4 vCPUs (Intel Xeon).", "Together these used 13 vCPU-hours.", "These runs were for 5 cuts of its faces together."]}}